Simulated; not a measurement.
{"formula": "CoRhIr2", "space_group": "C2/m", "property": "relaxed structure and formation energy", "method": {"name": "r²SCAN", "program": "our DFT code", "known_error": "On magnetic metals in our tests, it missed measured formation enthalpies by 0.08 eV per atom and volumes by 2% on average. Its competing phases and elements may have used any of our builds. Put on one zero, their energies agreed within 0.13 meV per atom in nine of ten, but about one magnetic run in fifty ended in another state."}, "notes": ["A learned potential took the relaxation's first steps, and DFT finished it. No distortion of lower symmetry was looked for, except any that an order of spins or orbitals brings, so the crystal may be unstable against one.", "The values with spin–orbit coupling rest on a further run, with no atom moved and the spins started along c. All the others leave it out. In our tests on six compounds, our DFT code and VASP differed by 0.01 eV per atom on average in the coupling's effect on the formation energy.", "The hull is built from a list of measured and predicted phases of these elements, in the same method. Most of those were relaxed by a learned potential and then loosely by DFT, which in a few left the potential's cell as it was.", "In our tests the cohesive energies of 22 transition metals missed by 0.4 eV per atom on average, and a compound carries its elements' errors in proportion.", "The states at the Fermi level are averaged over about 0.1 eV.", "The formation energy is relative to ferromagnetic fcc Co (lower in r²SCAN than its usual form), fcc Rh and fcc Ir.", "Our list of phases has no other structure of this formula, so none was compared.", "r²SCAN puts the magnetic metals Cr, Fe and Co too low in energy beside many of their compounds, so one that has been made can seem unstable, most of all where that element is among its competing phases. In our tests, the formation energies of CoSb, Co₂P, Zr₂Co, HfCo₂, FeGe, FeSi and Cr₃Si lay about 0.1 to 0.2 eV per atom above measured ones, but those of Pt's alloys with Cr or Fe (CrPt₃, FePt, FePt₃ and Fe₃Pt) lay about as far below.", "r²SCAN can give a metal moments that are too large, or that the real one lacks, and can choose the wrong order."], "values": {"formation_energy_eV_per_atom": 0.004, "energy_above_hull_meV_per_atom": 24, "cohesive_energy_eV_per_atom": 6.1, "band_gap_eV": 0.0, "states_at_fermi_level_per_eV_per_atom": 0.95, "unenhanced_sommerfeld_coefficient_mJ_per_K2_per_mol_of_atoms": 2.25, "density_g_per_cm3": 16.89, "volume_Å3_per_atom": 13.42, "magnetic_order": "antiferromagnetic", "kind_of_order_is_decided_in_this_method": true, "net_moment_μB_per_formula_unit": 0.0, "formation_energy_with_spin_orbit_eV_per_atom": -0.007, "band_gap_with_spin_orbit_eV": 0.0, "states_at_fermi_level_with_spin_orbit_per_eV_per_atom": 0.96, "dimensions_of_bonding": 3, "is_polar": false, "nearest_neighbours_Å": {"Co–Ir": 2.64, "Rh–Ir": 2.66}, "neighbours": {"Co": "6 Ir (4 at 2.64 and 2 at 2.67 Å), 4 Rh at 2.67 Å and 2 Co at 2.68 Å [cuboctahedron]", "Rh": "6 Ir (2 at 2.66 and 4 at 2.68 Å), 4 Co at 2.67 Å and 2 Rh at 2.68 Å [cuboctahedron]", "Ir": "3 Co (2 at 2.64 and 1 at 2.67 Å), 6 Ir (2 at 2.64, 2 at 2.68 and 2 at 2.70 Å) and 3 Rh (1 at 2.66 and 2 at 2.68 Å) [cuboctahedron]"}, "lowest_mixture_of_other_formulas": [{"formula": "RhIr2", "space_group": "Immm", "share_of_atoms": 0.75, "formation_energy_eV_per_atom": -0.027, "structure_is_from": "Alexandria"}, {"formula": "Co", "share_of_atoms": 0.25}], "energy_above_that_mixture_meV_per_atom": 24}, "structure": {"cell": {"a": 8.809, "b": 2.68, "c": 4.625, "beta": 100.4}, "sites": [["Co", "2a", 0, 0, 0], ["Rh", "2d", 0, 0.5, 0.5], ["Ir", "4i", 0.2523, 0, 0.7547]], "relaxed_in": "r²SCAN", "before_relaxation": {"source": "a calculated one from the Alexandria database", "space_group": "C2/m", "cell": {"a": 8.87, "b": 2.701, "c": 4.652, "beta": 100.54}, "sites": [["Co", "2a", 0, 0, 0], ["Rh", "2d", 0, 0.5, 0.5], ["Ir", "4i", 0.2531, 0, 0.7557]]}}, "run_times": {"relaxation_and_ground_state": ["The learned potential PET-OMat, first guess at the structure, which DFT may not use (4 atoms): 9 s on 4 vCPUs (AMD EPYC).", "Our DFT code, r²SCAN single point, 7 runs: from 11 s (4 atoms, 648 k-points, light settings) to 29 s (8 atoms, 324 k-points, spin-polarised, light settings) on 4 vCPUs (Intel Xeon), summing to 2.3 min.", "Our DFT code, r²SCAN single point, 6 runs (spin-polarised): from 10 s (8 atoms, 320 k-points, light settings) to 57 s (16 atoms, 160 k-points, light settings) on 16 vCPUs, summing to 2.4 min.", "Our DFT code, r²SCAN relaxation, 6 runs (spin-polarised): from 8 s (4 atoms, 768 k-points, 5 steps) to 83 s (8 atoms, 2,160 k-points, 4 steps) on 16 vCPUs, summing to 3.8 min.", "Our DFT code, r²SCAN single point with band energies (8 atoms, 2,160 k-points, bands at 514 k-points, spin-polarised): 2.5 min on 16 vCPUs (Intel Xeon).", "Our DFT code, r²SCAN single point with density of states (8 atoms, 192 k-points, 1,536-point k-mesh for the density of states, spin-polarised): 22 s on 16 vCPUs (Intel Xeon).", "Our DFT code, r²SCAN+SOC single point with density of states (8 atoms, 192 k-points, 1,536-point k-mesh for the density of states): 34 s on 16 vCPUs (AMD EPYC).", "Together these used 2.7 vCPU-hours."]}}